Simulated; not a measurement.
{"material": "amorphous Si₆₀H₂₇N₁₃ at 1.966 g/cm³", "nominal_atomic_percent": {"H": 27.0, "N": 13.0, "Si": 60.0}, "how_its_cells_were_made": "Learned potentials (NEPs) cooled 6 melts of about 123 atoms (starting temperature 2700 to 3300 K) at 6 to 29 K/ps, at the stated density. Of several coolings of each, the amorphous one of lowest energy was annealed by the learned potential PET-MAD. The amorphous ones were 6 from NEP89. VASP, in r²SCAN+rVV10 without spin, then relaxed each glass's atoms at 0 K. Springs hindered gas molecules from forming while it was hot. The density is an input. So fast a quench leaves far more dangling bonds than a real film has, and the composition may really crystallise or unmix.", "cells": 6, "density": {"method": "It's an input.", "g_per_cm3": 1.97}, "pressure": {"method": "The static pressure at that density, in r²SCAN+rVV10 by our DFT code.", "known_error": "It was within 1.5 GPa of VASP's in 19 films. It depends on the quench, and isn't a prediction of a deposited film's stress.", "gpa": -1.4}, "thermal_conductivity": {"method": "Calculated by the harmonic theory of Allen and Feldman, in r²SCAN+rVV10 without spin, by our plane-wave PAW DFT code. That relaxed each cell's atoms again at its volume, to 0.003 eV/Å, and found its force constants by perturbation theory, at 500 eV and the k-point (¼, ¼, ¼). They were interpolated to 4×4×4 wavevectors, with the long-ranged forces of the Born charges. Those forces are left out in cells 1, 2 and 5, where the filled and empty levels at that k-point, which may be a defect's, lie within 0.5 eV, and the levels there are smeared by 0.05 eV. A mode's diffusivity sums its couplings to the others by the heat flux, and we gave that sum's delta function a Gaussian's standard deviation of 1.1 to 1.2 meV, which is four spacings of the lower half of the modes. The modes have Bose–Einstein statistics, and the structure is frozen at every temperature. Anharmonicity, the long free paths of sound waves, any electrons' heat and a film's interfaces are left out.", "known_error": "It failed its check, and can read far too low. For 17 films of silicon nitride, silicon and carbon at room temperature, it gave a median 0.7 of the measured value, and 0.4 to 1.0 for eight in ten. It told them apart no better than one constant does. Hydrogenated silicon came out at a third of the measured value, and a bulk diamond-like carbon at under a tenth. Three carbon films read 0.8 to 1.5 at room temperature, and 0.4 to 0.9 at 100 K.", "numerical_tests": "In tests on ten networks' cells, more k-points moved the value at 300 K by 1% or less, and the Born charges' forces by up to 3%. Twice the atoms raised silicon's by 11%. VASP's force constants, with our own sum, agreed within about 1% in one cell.", "cautions": ["Some of these results are doubtful; see the notes after them."], "at_300_k_w_per_m_k": 0.521, "its_standard_error_over_the_cells": 0.01, "by_cell_at_300_k_w_per_m_k": {"1": 0.499, "2": 0.519, "3": 0.493, "4": 0.511, "5": 0.572, "6": 0.534}, "thermal_diffusivity_at_300_k_mm2_per_s": 0.317, "by_temperature_w_per_m_k": {"100 K": 0.31, "150 K": 0.406, "200 K": 0.463, "250 K": 0.498, "300 K": 0.521, "400 K": 0.548, "500 K": 0.562, "600 K": 0.57}, "notes_on_the_results": {"cautions": ["In cells 4 and 6, halving or doubling the Gaussian changes the value at 100 K by 12 to 13%."]}}, "minimum_thermal_conductivity": {"method": "Cahill and Pohl's formula, for comparison, with the speeds of sound from Voigt's averages of VASP's r²SCAN+rVV10 elastic constants. For those a learned potential proposed how the ions follow a strain.", "known_error": "For 17 films, the value at 300 K was a median 0.75 of the measured one, and 0.55 to 1.5 for eight in ten. It told them apart no better than one constant does.", "longitudinal_and_transverse_speeds_km_per_s": [6.46, 3.88], "at_300_k_w_per_m_k": 1.1, "at_high_temperature_w_per_m_k": 1.2}, "thermodynamics": {"method": "Our harmonic sums over the same r²SCAN+rVV10 modes of our DFT code, at constant volume.", "known_error": "They weren't checked against measurements. They leave out anharmonicity, expansion, the glass transition and the configurational entropy.", "heat_capacity_j_per_g_k": {"100 K": 0.307, "150 K": 0.486, "200 K": 0.633, "250 K": 0.747, "300 K": 0.835, "400 K": 0.957, "500 K": 1.03, "600 K": 1.09}, "vibrational_entropy_at_300_k_j_per_k_and_mole_of_atoms": 15.2, "zero_point_energy_mev_per_atom": 112.0}, "vibrations": {"method": "Our sums over the same harmonic r²SCAN+rVV10 modes and Allen–Feldman diffusivities of our DFT code, with the cells pooled. A participation ratio is 1 where all atoms share a mode's energy equally.", "known_error": "They weren't checked against measurements. In four cells of various glasses, VASP's wavenumbers agreed within about 5 cm⁻¹ (root mean square). So small a cell describes the lowest band poorly, and overstates a localised mode's participation ratio.", "columns": ["per cent of the modes", "their mean diffusivity in mm²/s", "per cent of the conductivity at 300 K", "their mean participation ratio at Γ", "per cent of the infrared intensity at Γ, by the Born charges of cells 3, 4 and 6"], "by_wavenumber_per_cm": {"0 to 200": [21.2, 0.589, 60.1, 0.36, 1.4], "200 to 400": [24.2, 0.302, 30.9, 0.35, 3.9], "400 to 600": [23.0, 0.099, 7.7, 0.21, 8.5], "600 to 800": [11.4, 0.035, 0.8, 0.06, 27.4], "800 to 1000": [9.8, 0.034, 0.4, 0.07, 41.4], "1000 to 1200": [1.1, 0.005, 0.0, 0.02, 2.6], "1200 to 1400": [0.2, 0.001, 0.0, 0.01, 0.3], "1400 to 1600": [0.2, 0.0, 0.0, 0.02, 0.1], "2000 to 2200": [5.8, 0.003, 0.0, 0.01, 10.3], "2200 to 2400": [2.0, 0.003, 0.0, 0.01, 2.5], "3400 to 3600": [0.9, 0.0, 0.0, 0.01, 1.3], "3600 to 3800": [0.2, 0.0, 0.0, 0.02, 0.2]}}, "dielectric_response": {"method": "Perturbation theory in r²SCAN+rVV10 by our DFT code, on a shifted 2×2×2 mesh, with the ions' part from the harmonic modes at Γ. One soft mode can dominate that part in a cell, so these are medians over cells 3, 4 and 6.", "known_error": "These weren't checked against measurements, and defect levels in a quenched cell's gap can inflate them. In 16 cells the electronic constant was a median 7% above that of a method in VASP, and the static one 11%.", "electronic_dielectric_constant": 8.97, "static_dielectric_constant": 11.0, "mean_born_charges_e": {"H": -0.45, "N": -2.81, "Si": 0.8}}, "run_times": ["r²SCAN+rVV10 relaxation, perturbation theory and Allen–Feldman sums in our DFT code, 3 runs (120 to 125 atoms): 1,754 to 2,715 s each on 16 vCPUs (AMD EPYC).", "r²SCAN+rVV10 relaxation, perturbation theory with a field and Allen–Feldman sums in our DFT code, 3 runs (125 atoms): 1,948 to 2,070 s each on 16 vCPUs (AMD EPYC)."]}